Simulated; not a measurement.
{"formula": "Li2PbSnBr6", "space_group": "R3", "property": "refractive index and optical absorption", "method": {"name": "r²SCAN+rVV10 by independent particles, moved to HSE06's gap, without excitons, local fields, phonons or spin–orbit coupling", "program": "dft", "known_error": "In our tests on 54 crystals with direct gaps over 1.2 eV, it missed the refractive index measured below the gap by 3% on average, while Abbe numbers were about a quarter too high, and absorption near the edge was often only half the measured."}, "notes": ["The onsets share the error of HSE06's gap. In our tests on 56 compounds of Tl, Pb or Bi, HSE06 without spin–orbit coupling missed the measured gap by 0.5 eV on average, and was usually too wide.", "If this is a halide perovskite, its gap with the coupling is far too narrow: in our tests by 0.5 eV with germanium, and in static cubic cells by 1.1 to 2.1 with tin and 1.5 with lead.", "Coordinates of k are in the reciprocal axes of the conventional cell.", "The remaining notes are on the crystal's structure and ground state.", "Without spin–orbit coupling, the gap in r²SCAN+rVV10 of a halide of Tl or Pb is typically about 10% too narrow.", "With spin–orbit coupling a gap in r²SCAN+rVV10 is usually too narrow, so it needn't be nearer the real one than the gap without."], "caution": "Some of these results are doubtful; see the notes after them.", "structure": {"cell": {"a": 7.255, "c": 18.781}, "sites": [["Li", "3a", 0, 0, 0], ["Li", "3a", 0, 0, 0.4942], ["Pb", "3a", 0, 0, 0.1965], ["Sn", "3a", 0, 0, 0.6925], ["Br", "9b", 0.0063, 0.398, 0.7566], ["Br", "9b", 0.0093, 0.6067, 0.258]], "relaxed_in": "r²SCAN+rVV10", "starting_structure": "a calculated one from the Alexandria database"}, "values": {"refractive_index_at_long_wavelengths": 2.13, "electronic_permittivity": 4.55, "refractive_index_at_589_nm": 2.23, "refractive_index_at_589_nm_by_polarisation": {"across c": 2.25, "along c": 2.2}, "birefringence_at_long_wavelengths": 0.039, "birefringence_at_589_nm": 0.049, "abbe_number": 15, "onset_of_direct_absorption_at_1_per_μm_eV": 3.96, "onset_above_band_gap_eV": 0.1, "onset_of_direct_absorption_at_10_per_μm_eV": 3.98, "direct_absorption_at_589_nm_per_μm": 0, "efficiency_of_an_ideal_solar_cell_0.5_μm_thick_by_direct_absorption_percent": 0.0}, "ground_state": {"method": "r²SCAN+rVV10", "program": "dft", "energy_above_hull_meV_per_atom": 28, "magnetic_order": "none"}, "notes_on_the_results": {"notes": ["Every transition is moved up by 0.50 eV, which makes the least direct gap 3.96 eV, as in HSE06. The band gap in HSE06 is 3.87 eV, and without phonons nothing is absorbed between the two.", "The transition across r²SCAN+rVV10's least direct gap, at a point near k = (0.11, 0.24, 0.43), is allowed: its Kane energy 2|p|²/m is 1.17 eV, as a mean over polarisations (1.7 across c and 0.11 along c).", "Up to 11 eV, the mean ε₂, smoothed by 0.1 eV, has peaks of 4.2 at 4.2 eV, 8.7 at 5.5 eV and 4.7 at 10.5 eV.", "Spin–orbit coupling, which is left out, narrows the least direct gap by 0.66 eV, and may move the onsets by as much."]}, "run_times": {"this_property": ["HSE06 single point with band energies (10 atoms, 25 k-points, bands at 5 k-points): 16 s on 16 vCPUs (AMD EPYC).", "r²SCAN+rVV10 single point with independent-particle optics (10 atoms, 4×4×4 k-mesh, 89 bands, k·p interpolation between the k-points): 47 s on 4 vCPUs (Intel Xeon).", "r²SCAN+rVV10 single point with independent-particle optics (10 atoms, 4×4×4 k-mesh, 1 k-point for the optics, 22 empty bands): 48 s on 4 vCPUs (Intel Xeon).", "Together these used 11 vCPU-minutes."]}}